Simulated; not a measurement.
{"formula": "Ba2SnGeSe5", "space_group": "Cmc2_1", "property": "Bader charges", "method": {"name": "r²SCAN+rVV10, with Bader's analysis of the density", "program": "our DFT code", "known_error": "In our tests on over 100 crystals, our DFT code's and VASP's mean charges of an element differed by 0.01 e in the median, and by about 0.3 e at most, in perchlorates, where our DFT code's match a calculation with all the electrons."}, "notes": ["Sites are numbered by element in the order of the structure's list, and are given only where an element's atoms differ by 0.05 e or more.", "A Bader charge is not an oxidation state: in a salt it's usually smaller, and in an alloy it also counts how the atoms share the space.", "Our own script averages the atoms' charges, and gives any maximum of the density on a bond between two like atoms of a non-metal or metalloid to those atoms.", "Electrons between the atoms, as in an electride, count as an atom's unless the density has a maximum there.", "The values leave out spin–orbit coupling."], "values": {"mean_charges_e": {"Ba": 1.45, "Sn": 1.0, "Ge": 0.87, "Se": -0.95}, "charges_of_unlike_sites_e": {"Se1": -0.69, "Se2": -1.06, "Se3": -0.88, "Se4": -1.16, "Se5": -0.98}, "mean_basin_volumes_Å3": {"Ba": 26.8, "Sn": 23.1, "Ge": 17.3, "Se": 34.5}}, "structure": {"cell": {"a": 4.332, "b": 18.647, "c": 13.192}, "sites": [["Ba", "4a", 0, 0.1196, 0], ["Ba", "4a", 0, 0.1276, 0.3554], ["Sn", "4a", 0, 0.205, 0.6502], ["Ge", "4a", 0, 0.4432, 0.263], ["Se", "4a", 0, 0.0267, 0.6765], ["Se", "4a", 0, 0.2942, 0.0089], ["Se", "4a", 0, 0.3204, 0.3149], ["Se", "4a", 0, 0.3472, 0.6759], ["Se", "4a", 0, 0.4963, 0.9205]], "relaxed_in": "r²SCAN+rVV10", "starting_structure": "a calculated one from the Alexandria database"}, "ground_state": {"method": "r²SCAN+rVV10", "program": "our DFT code", "energy_above_hull_meV_per_atom": 52, "magnetic_order": "none"}, "run_times": {"this_property": ["Our DFT code, r²SCAN+rVV10 single point with Bader charges (18 atoms, 180 k-points): 54 s on 16 vCPUs (AMD EPYC)."]}}